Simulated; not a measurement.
{"formula": "NiIr5", "space_group": "Amm2", "property": "Bader charges", "method": {"name": "r²SCAN, with Bader's analysis of the density", "program": "our DFT code", "known_error": "In our tests on over 100 crystals, our DFT code's and VASP's mean charges of an element differed by 0.01 e in the median, and by about 0.3 e at most, in perchlorates, where our DFT code's match a calculation with all the electrons."}, "notes": ["Sites are numbered by element in the order of the structure's list, and are given only where an element's atoms differ by 0.05 e or more.", "A Bader charge is not an oxidation state: in a salt it's usually smaller, and in an alloy it also counts how the atoms share the space.", "Our own script averages the atoms' charges, and gives any maximum of the density on a bond between two like atoms of a non-metal or metalloid to those atoms.", "Electrons between the atoms, as in an electride, count as an atom's unless the density has a maximum there.", "The values leave out spin–orbit coupling.", "The remaining notes are on the crystal's structure and ground state.", "r²SCAN can give a metal moments that are too large, or that the real one lacks, and can choose the wrong order."], "structure": {"cell": {"a": 4.347, "b": 2.718, "c": 13.965}, "sites": [["Ni", "2a", 0, 0, 0], ["Ir", "2a", 0, 0, 0.3356], ["Ir", "2a", 0, 0, 0.6628], ["Ir", "2b", 0.5, 0, 0.1068], ["Ir", "2b", 0.5, 0, 0.4459], ["Ir", "2b", 0.5, 0, 0.7787]], "relaxed_in": "r²SCAN", "starting_structure": "a calculated one from the Alexandria database"}, "values": {"mean_charges_e": {"Ni": 0.36, "Ir": -0.07}, "charges_of_unlike_sites_e": {"Ir1": -0.06, "Ir2": -0.07, "Ir3": -0.08, "Ir4": -0.11, "Ir5": -0.05}, "mean_basin_volumes_Å3": {"Ni": 9.8, "Ir": 14.5}}, "ground_state": {"method": "r²SCAN", "program": "our DFT code", "energy_above_hull_meV_per_atom": 83, "magnetic_order": "antiferromagnetic"}, "notes_on_the_results": {"notes": ["The remaining notes are on the crystal's structure and ground state.", "Another structure of this formula, one from Alexandria in space group Pmmn, lies 46 meV per atom below the crystal."]}, "run_times": {"this_property": ["Our DFT code, r²SCAN single point with Bader charges (12 atoms, 540 k-points, spin-polarised): 1.9 min on 16 vCPUs (AMD EPYC)."]}}